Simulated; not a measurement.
{"conductor": "Ru (hcp)", "grain_boundary": "asymmetric 64° boundary (8 -9 1 12)/(3 2 -5 -18)", "guest": "O", "series": ["One O atom in each repeat of the asymmetric 64° boundary (8 -9 1 12)/(3 2 -5 -18) of Ru (hcp)"], "method_of_the_energies": "Plane-wave PAW DFT in our DFT code, at 0 K, without vibrations or spin–orbit coupling. The periodic cell has 288 atoms, and two boundaries about 16 Å apart, which an inversion makes alike. r²SCAN relaxed its atoms (to 0.015 eV/Å, on a coarser mesh, and without the program's test for saddles) and its third vector. The energies are single points on a mesh of 16 k-points in the whole zone, in a single layer along the normal, with a Gaussian smearing of 0.15 eV extrapolated to none, and with the search for lower electronic states on. Those in PBEsol and RPBE are on r²SCAN's structures, scaled evenly to each method's own bulk volume. The plane waves fade out smoothly around 540 eV in r²SCAN, 510 eV in PBEsol and 510 eV in RPBE. The segregation energy is the cost of moving the guest to the boundary from the perfect crystal, so a negative one favours the boundary. In the perfect crystal the guest has the lowest of 3 forms that r²SCAN relaxed, in holes that a learned potential proposed or in an atom's place. That cell is fixed, and has 144 sites and 66 k-points. Any of the host's atoms that are gained or lost count at the bulk's energy. The clean boundary has the same cutoffs and k-points.", "method_of_the_resistance": "Landauer transmission at zero bias between two semi-infinite perfect crystals, from plane-wave PAW DFT in our DFT code, in r²SCAN, PBEsol and LAK (the meta-GGA of Lebeda, Aschebrock and Kümmel), all on one structure. The junction's potential comes from a slab of 420 atoms, with about 15 Å or more of each crystal, k-points that span 38 Å or more, a Gaussian smearing of 0.1 eV and no search for lower electronic states. Each crystal's potential comes from a bulk run of its own. The plane waves fade out smoothly around 540 eV in r²SCAN, 510 eV in PBEsol and 570 eV in LAK. The conductance per area, G, is averaged over the electrons' energies at 300 K, with the atoms at rest, and is summed over 42 inequivalent k-points in r²SCAN, on a fixed mesh of 10×8. With G₁ and G₂ the perfect crystals' ballistic conductances, the specific resistance is 1/G − (1/G₁ + 1/G₂)/2, a formula that takes the arriving electrons' directions to be randomised. 1 fΩ m² is 10⁻¹⁵ Ω m². The junction is one boundary of the periodic cell, cut midway to the next on each side, and not relaxed again. The program's second, refined self-consistent run was left out.", "structure_found_by": "The clean boundary is the lowest that r²SCAN relaxed after a search on learned potentials. The learned potential PET-MAD relaxed one O atom in each of 186 of the boundary's holes, which gave 159 unlike sites that lie within 4 Å of its plane and beside a disturbed atom. This series takes that potential's three lowest, and others spread evenly over its ranks. This one was number 30 from the lowest, and r²SCAN relaxed it, with no annealing. The guests repeat with the cell.", "tests": "For three lone O and C atoms at such boundaries in Ru and Cu, finer meshes at the boundary changed the segregation energy by at most 0.025 eV (2.5%). A finer sum over k-points, with 15 Å of each crystal in place of 11, changed the added resistance by at most 3% of itself. Thicker grains weren't tested with a guest. Without one, grains about 1.7 times as thick changed the resistance by 7% in MoSi2, by 4% in Cu and by under 2% in seven other conductors. On 15 ordered grain boundaries in 11 conductors, 25 Å of each crystal in the slab changed the resistance by at most 0.5%. As a second code, SIESTA with TBtrans repeated 21 of our smaller general boundaries and faults in PBEsol, on the same structures and by the same formula. Of those, 9 had guests, and all were drawn at random. Our DFT code's whole resistance differed from SIESTA's by a median 0.9%, and by at most 19%.", "lab_check": "We found no usable measurement of what a known amount of an impurity adds to a boundary's resistance. On elemental metals' clean boundaries this method missed its lab check, as in earlier studies, since real polycrystals resisted up to several times as much. These energies haven't been compared with measurements.", "geometry": {"chosen": "At random, from the boundaries with unlike planes on the two sides that fit a small periodic cell, are turned by over 15° and lie over 10° from a symmetric one. It stands for a general boundary, but isn't a draw from a real film's.", "lower grain": {"plane": "(8 -9 1 12)", "along_x": "[-2 -5 7 -3]"}, "upper grain": {"plane": "(3 2 -5 -18)", "along_x": "[-5 -2 7 -3]"}, "disorientation_deg": 64, "that_smallest_equivalent_rotation's_axis_from_the_boundary's_normal_deg": 71, "largest_strain_of_either_grain_in_the_plane_percent": 0.09, "r²SCAN_lattice_constants_A": [2.704, 2.704, 4.262]}, "guests_per_nm2": 0.8, "segregation_energy_eV": {"r²SCAN": -1.85, "PBEsol": -1.93, "RPBE": -1.71}, "resistance": {"r²SCAN": {"specific_resistance_fOhm_m2": 0.718, "conductance_per_fOhm_m2": 0.7709, "perfect_crystal's_ballistic_conductance_per_fOhm_m2": {"lower grain": 1.69, "upper grain": 1.76}, "percent_of_channels_reflected": {"lower grain": 54.4, "upper grain": 56.3}, "percent_that_must_reflect_for_want_of_a_channel_at_the_same_wavevector_of_this_cell": {"lower grain": 2.0, "upper grain": 6.0}, "change_in_the_resistance_on_every_other_k_point_percent": 0.0}, "PBEsol": {"specific_resistance_fOhm_m2": 0.718, "conductance_per_fOhm_m2": 0.7693, "perfect_crystal's_ballistic_conductance_per_fOhm_m2": {"lower grain": 1.68, "upper grain": 1.75}, "percent_of_channels_reflected": {"lower grain": 54.3, "upper grain": 56.1}, "percent_that_must_reflect_for_want_of_a_channel_at_the_same_wavevector_of_this_cell": {"lower grain": 2.0, "upper grain": 6.0}, "change_in_the_resistance_on_every_other_k_point_percent": 0.1}, "LAK": {"specific_resistance_fOhm_m2": 0.725, "conductance_per_fOhm_m2": 0.7678, "perfect_crystal's_ballistic_conductance_per_fOhm_m2": {"lower grain": 1.7, "upper grain": 1.77}, "percent_of_channels_reflected": {"lower grain": 54.7, "upper grain": 56.6}, "percent_that_must_reflect_for_want_of_a_channel_at_the_same_wavevector_of_this_cell": {"lower grain": 2.0, "upper grain": 6.0}, "change_in_the_resistance_on_every_other_k_point_percent": -0.2}}, "its_range_across_methods_as_percent_of_their_mean": 1.1, "resistivity_that_one_such_boundary_across_a_line_every_10_nm_would_add_uOhm_cm": {"r²SCAN": 7.18, "PBEsol": 7.18, "LAK": 7.25}, "the_clean_boundary": {"r²SCAN_energy_J_m2": 2.11, "specific_resistance_fOhm_m2": {"r²SCAN": 0.692, "PBEsol": 0.692, "LAK": 0.699}}, "added_resistance": {"fOhm_m2": {"r²SCAN": 0.026, "PBEsol": 0.026, "LAK": 0.027}, "as_percent_of_the_clean": {"r²SCAN": 3.8, "PBEsol": 3.8, "LAK": 3.8}, "agreement": "Every method has the resistance rise.", "fOhm_m2_on_every_other_k_point": {"r²SCAN": 0.024, "PBEsol": 0.024, "LAK": 0.025}}, "the_boundary": {"about": "In r²SCAN, against the perfect crystal with as many atoms. An atom is disturbed if its dozen or so nearest neighbours lie, as a root mean square, over 0.26 Å from their places on either side. Those counts, the distances and the holes are of the host's atoms alone. A guest's neighbours reach to 1.25 times its shortest bond to another element, allowing for the atoms' sizes.", "guests": [{"height_over_the_boundary's_plane_A": 1.1, "neighbours_A": [["Ru", 1.95], ["Ru", 2.0], ["Ru", 2.02], ["Ru", 2.07]], "Voronoi_volume_A3": 10.4, "Bader_charge_e": -0.98}], "the_guest_in_the_bulk": {"sort": "an added atom", "neighbours_A": [["Ru", 1.88], ["Ru", 1.91], ["Ru", 1.91], ["Ru", 1.91]], "Voronoi_volume_A3": 9.9, "Bader_charge_e": -0.98}, "farthest_that_a_host_atom_moved_A": 0.3, "with_the_guests": {"repeat's_area_A2": 124.5, "excess_volume_A3_per_A2": 0.34, "disturbed_atoms_per_nm2": 32.9, "thickness_of_their_layer_A": 5.4, "change_in_pairs_within_3.24_A_per_nm2": {"Ru–Ru": -18.5}, "shortest_distances_A": {"Ru–Ru": {"here": 2.31, "in_the_bulk": 2.64}}, "roomiest_hole's_distance_to_its_atoms_A": {"here": 2.23, "in_the_bulk": 1.89}}, "clean": {"repeat's_area_A2": 124.5, "excess_volume_A3_per_A2": 0.28, "disturbed_atoms_per_nm2": 32.9, "thickness_of_their_layer_A": 5.3, "change_in_pairs_within_3.24_A_per_nm2": {"Ru–Ru": -15.3}, "shortest_distances_A": {"Ru–Ru": {"here": 2.32, "in_the_bulk": 2.64}}, "roomiest_hole's_distance_to_its_atoms_A": {"here": 2.22, "in_the_bulk": 1.89}}}, "structure": {"repeat_in_the_plane_A": [[10.6408, 0.0, 0.0], [1.3638, 11.6981, 0.0]], "lower_crystal": {"fills_the_heights_below_A": 0.0, "vectors_A": [[-10.6408, 0.0, 0.0], [-1.3638, -11.6981, 0.0], [2.4041, -1.2175, 0.2169]], "atoms_A": [["Ru", 1.792, 7.584, -2.567], ["Ru", 1.282, 7.027, -0.036]]}, "atoms_between_A": [["Ru", 10.724, 4.664, 0.036], ["Ru", 3.676, 5.822, 0.178], ["Ru", 2.483, 3.444, 0.229], ["Ru", 6.096, 4.584, 0.381], ["Ru", 4.888, 2.225, 0.464], ["Ru", 8.494, 3.366, 0.625], ["Ru", 7.291, 1.014, 0.7], ["Ru", 10.877, 2.146, 0.825], ["Ru", 11.055, 11.499, 0.891], ["Ru", 2.668, 0.933, 1.06], ["Ru", 2.844, 10.296, 1.14], ["Ru", 6.419, 11.423, 1.271], ["Ru", 5.225, 9.063, 1.338], ["Ru", 8.839, 10.202, 1.484], ["Ru", 7.622, 7.861, 1.581], ["Ru", 11.237, 9.004, 1.692], ["Ru", 10.032, 6.626, 1.779], ["Ru", 3.008, 7.772, 1.893], ["Ru", 1.805, 5.423, 1.99], ["Ru", 4.209, 4.182, 2.107], ["Ru", 5.396, 6.553, 2.143], ["Ru", 7.789, 5.335, 2.327], ["Ru", 6.602, 2.96, 2.433], ["Ru", 10.227, 4.102, 2.565], ["Ru", 9.024, 1.733, 2.654], ["Ru", 1.962, 2.903, 2.753], ["Ru", 0.765, 0.545, 2.837], ["Ru", 4.424, 1.661, 3.043], ["Ru", 4.558, 11.035, 3.123], ["Ru", 6.953, 9.822, 3.309], ["Ru", 6.779, 0.476, 3.311], ["Ru", 10.551, 10.889, 3.442], ["Ru", 9.344, 8.587, 3.505], ["Ru", 1.133, 7.404, 3.642], ["Ru", 2.32, 9.732, 3.767], ["Ru", 4.701, 8.53, 3.861], ["Ru", 3.497, 6.205, 3.98], ["Ru", 7.125, 7.241, 4.12], ["Ru", 5.937, 4.914, 4.156], ["Ru", 9.491, 6.125, 4.265], ["Ru", 8.333, 3.721, 4.307], ["Ru", 3.656, 3.737, 4.511], ["Ru", 1.352, 4.852, 4.542], ["Ru", 10.764, 2.539, 4.67], ["Ru", 2.474, 1.253, 4.692], ["Ru", 6.143, 2.415, 5.027], ["Ru", 8.544, 1.057, 5.135], ["Ru", 4.861, 0.139, 5.256], ["Ru", 8.648, 10.492, 5.319], ["Ru", 0.254, 0.062, 5.364], ["Ru", 11.034, 9.411, 5.604], ["Ru", 6.371, 9.228, 5.7], ["Ru", 4.005, 10.418, 5.726], ["Ru", 2.906, 8.082, 5.803], ["Ru", 5.24, 6.877, 5.825], ["Ru", 11.273, 6.938, 6.034], ["Ru", 8.921, 7.972, 6.065], ["Ru", 10.069, 4.535, 6.102], ["Ru", 7.437, 5.449, 6.16], ["Ru", 3.939, 2.599, 6.516], ["Ru", 3.128, 5.415, 6.59], ["Ru", 8.407, 2.792, 6.746], ["Ru", 2.153, 0.806, 7.105], ["Ru", 1.48, 3.367, 7.117], ["Ru", 6.773, 0.546, 7.165], ["Ru", 1.906, 10.4, 7.536], ["Ru", 6.975, 7.666, 7.614], ["Ru", 6.11, 3.145, 7.657], ["Ru", 10.43, 1.305, 7.878], ["Ru", 6.456, 10.311, 7.882], ["Ru", 4.415, 8.336, 7.944], ["O", 8.341, 5.092, 7.986], ["Ru", 0.885, 5.807, 8.032], ["Ru", 5.41, 5.701, 8.114], ["Ru", 10.712, 8.54, 8.143], ["Ru", 4.485, 1.059, 8.373], ["Ru", 10.1, 11.026, 8.534], ["Ru", 9.842, 3.867, 8.546], ["Ru", 3.672, 3.733, 8.738], ["Ru", 9.101, 6.656, 8.875], ["Ru", 4.094, 10.757, 8.903], ["Ru", 7.981, 1.938, 9.112], ["Ru", 3.116, 6.298, 9.145], ["Ru", 8.385, 9.105, 9.266], ["Ru", 1.973, 1.748, 9.403], ["Ru", 7.276, 4.511, 9.577], ["Ru", 2.378, 8.82, 9.578], ["Ru", 7.711, 11.658, 9.718], ["Ru", 1.366, 4.21, 9.915], ["Ru", 1.637, 11.425, 9.949], ["Ru", 6.613, 7.094, 10.026], ["Ru", 5.601, 2.552, 10.181], ["Ru", 11.268, 6.899, 10.276], ["Ru", 5.953, 9.644, 10.38], ["Ru", 10.249, 2.259, 10.467], ["Ru", 4.918, 5.121, 10.625], ["Ru", 10.607, 9.45, 10.627], ["Ru", 3.873, 0.537, 10.81], ["Ru", 9.555, 4.898, 10.931], ["Ru", 4.26, 7.705, 11.008], ["Ru", 8.541, 0.294, 11.069], ["Ru", 3.227, 3.111, 11.273], ["Ru", 8.871, 7.464, 11.308], ["Ru", 3.539, 10.26, 11.42], ["Ru", 7.832, 2.893, 11.551], ["Ru", 2.521, 5.71, 11.7], ["Ru", 8.173, 10.029, 11.736], ["Ru", 1.492, 1.126, 11.912], ["Ru", 7.155, 5.463, 12.004], ["Ru", 1.826, 8.292, 12.102], ["Ru", 6.121, 0.906, 12.177], ["Ru", 0.793, 3.71, 12.365], ["Ru", 6.454, 8.059, 12.423], ["Ru", 11.785, 10.855, 12.536], ["Ru", 5.44, 3.487, 12.641], ["Ru", 10.751, 6.305, 12.777], ["Ru", 5.771, 10.62, 12.82], ["Ru", 9.727, 1.724, 12.994], ["Ru", 4.743, 6.077, 13.071], ["Ru", 10.069, 8.879, 13.184], ["Ru", 3.722, 1.495, 13.282], ["Ru", 9.038, 4.308, 13.432], ["Ru", 4.058, 8.638, 13.49], ["Ru", 9.372, 11.446, 13.615], ["Ru", 3.036, 4.082, 13.721], ["Ru", 8.356, 6.894, 13.879], ["Ru", 3.369, 11.211, 13.917], ["Ru", 7.324, 2.321, 14.076], ["Ru", 2.341, 6.668, 14.143], ["Ru", 7.661, 9.465, 14.283], ["Ru", 1.321, 2.09, 14.369], ["Ru", 6.63, 4.912, 14.516], ["Ru", 1.65, 9.236, 14.57], ["Ru", 5.609, 0.337, 14.71], ["Ru", 0.631, 4.68, 14.811], ["Ru", 5.942, 7.484, 14.941], ["Ru", 10.24, 0.101, 15.007], ["Ru", 4.919, 2.918, 15.159], ["Ru", 10.576, 7.26, 15.228], ["Ru", 5.257, 10.054, 15.363], ["Ru", 9.554, 2.688, 15.448], ["Ru", 4.226, 5.501, 15.6], ["Ru", 9.889, 9.823, 15.656], ["Ru", 3.198, 0.931, 15.798]], "upper_crystal": {"fills_the_heights_above_A": 15.841, "vectors_A": [[-10.6408, 0.0, 0.0], [-1.3638, -11.6981, 0.0], [-1.0267, -4.5604, 0.2167]], "atoms_A": [["Ru", 3.201, 0.937, 15.805], ["Ru", 2.005, -0.483, 13.927]]}}, "run_times": ["relaxations of the guest in the boundary's holes, on the learned potential PET-MAD (288 atoms): 1,490 s on 32 vCPUs (AMD EPYC).", "r²SCAN relaxation of the boundary with its guest, in our DFT code (288 atoms): 21 s on one H200.", "r²SCAN single points of the grains' perfect crystals, in our DFT code, 2 runs (2 atoms): 10 to 17 s each on one H200.", "r²SCAN relaxation of the clean boundary, in our DFT code (286 atoms): 11 s on one H200.", "relaxations of the guest in the perfect crystal's holes, on the learned potential PET-MAD (145 atoms): 95 s on 16 vCPUs (Intel Xeon).", "r²SCAN relaxation of the guest in the perfect crystal, in our DFT code, 3 runs (144 to 145 atoms): 184 to 344 s each on 16 vCPUs (AMD EPYC).", "r²SCAN single point of the perfect supercell, in our DFT code (144 atoms): 56 s on 16 vCPUs (AMD EPYC).", "r²SCAN single point of the guest in the perfect crystal, in our DFT code (145 atoms): 90 s on one H200.", "r²SCAN single point of the perfect supercell, in our DFT code (144 atoms): 72 s on one H200.", "PBEsol relaxation of the bulk, in our DFT code (2 atoms): 8 s on 16 vCPUs (AMD EPYC).", "PBEsol single point of the guest in the perfect crystal, in our DFT code (145 atoms): 56 s on one H200.", "PBEsol single point of the perfect supercell, in our DFT code (144 atoms): 40 s on one H200.", "RPBE relaxation of the bulk, in our DFT code (2 atoms): 9 s on 16 vCPUs (AMD EPYC).", "RPBE single point of the guest in the perfect crystal, in our DFT code (145 atoms): 57 s on one H200.", "RPBE single point of the perfect supercell, in our DFT code (144 atoms): 44 s on one H200.", "r²SCAN single point of the bicrystal with its guests, in our DFT code (288 atoms): 130 s on one H200.", "PBEsol single point of the bicrystal with its guests, in our DFT code (288 atoms): 70 s on one H200.", "PBEsol single points of the grains' perfect crystals, in our DFT code (2 atoms): 16 s on one H200.", "RPBE single point of the bicrystal with its guests, in our DFT code (288 atoms): 64 s on one H200.", "RPBE single points of the grains' perfect crystals, in our DFT code (2 atoms): 11 s on one H200.", "r²SCAN single point of the bicrystal, in our DFT code (286 atoms): 116 s on one H200.", "PBEsol single point of the bicrystal, in our DFT code (286 atoms): 81 s on one H200.", "RPBE single point of the bicrystal, in our DFT code (286 atoms): 64 s on one H200.", "r²SCAN transmission in our DFT code, 2 runs (419 to 420 atoms): 437 to 456 s each on one H200.", "PBEsol transmission in our DFT code, 2 runs (419 to 420 atoms): 388 to 415 s each on one H200.", "LAK transmission in our DFT code, 2 runs (419 to 420 atoms): 485 to 487 s each on one H200.", "r²SCAN relaxation of the boundary with its guests taken out again, in our DFT code (286 atoms): 23 s on one H200."]}